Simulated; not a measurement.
{"formula": "UTa2OS6Cl6", "space_group": "P-1", "property": "orbital make-up of the electronic states", "method": {"name": "r²SCAN+rVV10, with Löwdin's projections of the states", "program": "our DFT code", "known_error": "In our tests on 61 crystals, our DFT code and VASP agreed within 0.05 eV on a centre and 1 point on a share nine times in ten, but another choice of orbitals often changes a share by 10 to 60% of itself, and typically moves a centre by 0.1 eV, or by 0.3 for an early metal's d and 0.7 for a metal's p."}, "notes": ["Our DFT code projects the states on free atoms' orbitals, made orthogonal by Löwdin's method, and our own script averages over energy, so counts and shares are approximate.", "A shell's centre is the mean energy of the middle 80% of its filled states, over all its element's atoms, and its marks are the means around their 10% and 90% points. Its count includes its share of the bonds, so a formally empty shell has one too.", "What a shell has below the lowest energy that is counted, as in the 2s bands of N, O and F, is left out, so its count can be short.", "Energies are from the valence-band top, and states are counted down to −12 eV. A shell may have gaps between its marks, so its centre is a mean and needn't be a level. Weight in a distant band can pull a mark far out, and the centre too.", "In reality the 5f states of U are much changed by spin–orbit coupling and by correlation, which are left out, so their figures are only a rough guide.", "The shares of the highest filled and the lowest empty state are means over any states that are degenerate with them. Those within 0.3 eV can differ, since a flatter band nearby can outweigh that state.", "The rest of the states lies in shells that aren't named, such as most elements' outer s, or in no orbital, as between the atoms. Most metals' empty p shells aren't projected on, so their neighbours' counts and shares take in part of that weight.", "The d shell of U is wide enough to take in part of the neighbours' states, so its weight in the filled states can be too high.", "These states are calculated without spin–orbit coupling, which would split Ta 5d.", "The remaining notes are on the crystal's structure and ground state.", "A partly filled 5f shell has several states in r²SCAN, and a calculation can end in one that is up to 0.1 eV per atom above the lowest, with another gap and another ranking of the magnetic orders.", "The ground state's moments on uranium are the spins alone, without the orbital moments that spin–orbit coupling brings. The real moments on uranium, and their order, may be quite different, or they may vanish.", "r²SCAN puts the filled 5f levels of uranium too high and the empty ones too low, so the real gap may be much wider than r²SCAN's, as it was by 1.5 to 2 eV in our tests of three dioxides.", "With spin–orbit coupling a gap in r²SCAN+rVV10 is usually too narrow, so it needn't be nearer the real one than the gap without.", "r²SCAN+rVV10 can choose the wrong magnetic order, or give one to a crystal that really has none."], "caution": "The crystal's structure or ground state is in some doubt; see the notes after the results.", "structure": {"cell": {"a": 6.867, "b": 9.445, "c": 12.601, "alpha": 85.01, "beta": 82.67, "gamma": 89.18}, "sites": [["U", "2i", 0.2328, 0.4077, 0.0968], ["Ta", "2i", 0.218, 0.0523, 0.224], ["Ta", "2i", 0.3511, 0.3069, 0.3638], ["O", "2i", 0.348, 0.2415, 0.2179], ["S", "2i", 0.0513, 0.8096, 0.8502], ["S", "2i", 0.0728, 0.1325, 0.4039], ["S", "2i", 0.103, 0.4782, 0.3127], ["S", "2i", 0.1703, 0.1197, 0.0382], ["S", "2i", 0.3445, 0.0356, 0.4083], ["S", "2i", 0.391, 0.544, 0.2676], ["Cl", "2i", 0.0267, 0.8512, 0.2631], ["Cl", "2i", 0.1152, 0.4274, 0.8959], ["Cl", "2i", 0.3084, 0.3497, 0.5424], ["Cl", "2i", 0.3025, 0.7007, 0.6462], ["Cl", "2i", 0.4027, 0.6608, 0.0026], ["Cl", "2i", 0.4915, 0.0623, 0.8386]], "relaxed_in": "r²SCAN+rVV10", "starting_structure": "a calculated one from the Materials Project"}, "values": {"filled_shells": {"U 6d": {"electrons_per_atom": 1.7, "centre_eV": -4.0, "lower_mark_eV": -7.7, "upper_mark_eV": -1.1}, "U 5f": {"electrons_per_atom": 2.8, "centre_eV": -0.7, "lower_mark_eV": -3.5, "upper_mark_eV": 0.0}, "Ta 5d": {"electrons_per_atom": 3.0, "centre_eV": -4.23, "lower_mark_eV": -7.6, "upper_mark_eV": -1.8}, "O 2p": {"electrons_per_atom": 4.7, "centre_eV": -5.25, "lower_mark_eV": -6.7, "upper_mark_eV": -2.5}, "S 3p": {"electrons_per_atom": 4.0, "centre_eV": -3.38, "lower_mark_eV": -5.7, "upper_mark_eV": -1.1}, "Cl 3p": {"electrons_per_atom": 5.3, "centre_eV": -3.18, "lower_mark_eV": -4.7, "upper_mark_eV": -1.9}}, "shares_within_0.3_eV_of_the_valence_band_top_percent": {"U 5f": 91, "Cl 3p": 4, "S 3p": 3, "Ta 5d": 1, "O 2p": 1, "the rest": 1}, "shares_within_0.3_eV_of_the_conduction_band_bottom_percent": {"U 5f": 87, "Cl 3p": 4, "S 3p": 3, "Ta 5d": 3, "U 6d": 2, "O 2p": 1, "the rest": 1}, "shares_of_the_highest_filled_state_percent": {"U 5f": 89, "Cl 3p": 6, "S 3p": 3, "Ta 5d": 1, "O 2p": 1, "the rest": 1}, "shares_of_the_lowest_empty_state_percent": {"U 5f": 89, "S 3p": 3, "U 6d": 2, "Cl 3p": 2, "Ta 5d": 2, "the rest": 1}, "other_spins_edge_below_the_valence_band_top_eV": 0.8, "other_spins_edge_above_the_conduction_band_bottom_eV": 0.75, "top_and_bottom_have_opposite_spins": false}, "ground_state": {"method": "r²SCAN+rVV10", "program": "our DFT code", "energy_above_hull_meV_per_atom": 1, "magnetic_order": "ferromagnetic", "kind_of_order_is_decided_in_this_method": false}, "notes_on_the_results": {"notes": ["The remaining notes are on the crystal's structure and ground state.", "The magnetic order is undecided, since the lowest states are too close to rank with confidence."]}, "run_times": {"this_property": ["Our DFT code, r²SCAN+rVV10 single point with density of states (32 atoms, 45 k-points, 240-point k-mesh for the density of states, spin-polarised): 10 min on 16 vCPUs (AMD EPYC)."]}}